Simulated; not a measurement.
{"formula": "ZnInGaTe2Se2", "space_group": "P1", "property": "electronic permittivity and Born charges", "method": {"name": "HSE06 perturbation theory, with the ions held, on the structure from r²SCAN+rVV10", "program": "dft", "known_error": "In our tests of HSE06 on 19 crystals without moments, the electronic permittivity was typically 2% from the measured one, and at worst 35% too low."}, "notes": ["The indices and the reflectance, at normal incidence, hold well below the gap and above the vibrations, and the polarisability is by Clausius and Mossotti's relation. A single permittivity is a mean over directions, and the single index and the reflectance follow from the mean electronic permittivity. The principal indices are listed lowest first, and the birefringence is their spread.", "Tensors have x along a and y in the plane of a and b, and a Born tensor is that of the atom at its site's listed position, with a row for each direction of the field. An element's sites are numbered in the structure's order.", "The structure's stability wasn't tested in HSE06.", "The values leave out spin–orbit coupling.", "The remaining notes are on the crystal's structure and ground state.", "The gap in r²SCAN+rVV10 is typically 20 to 30% too narrow, by our tests.", "With spin–orbit coupling a gap in r²SCAN+rVV10 is usually too narrow, so it needn't be nearer the real one than the gap without."], "structure": {"cell": {"a": 5.882, "b": 5.954, "c": 7.055, "alpha": 113.91, "beta": 114.61, "gamma": 89.97}, "sites": [["Zn", "1a", 0, 0, 0], ["In", "1a", 0.5017, 0.4669, 0.0059], ["Ga", "1a", 0.7282, 0.2311, 0.5031], ["Te", "1a", 0.1091, 0.6143, 0.7198], ["Te", "1a", 0.9141, 0.8721, 0.2844], ["Se", "1a", 0.364, 0.3589, 0.2714], ["Se", "1a", 0.6174, 0.0844, 0.7354]], "relaxed_in": "r²SCAN+rVV10", "starting_structure": "a calculated one from the Open Quantum Materials Database"}, "values": {"electronic_permittivity": 7.39, "refractive_index": 2.72, "principal_refractive_indices": [2.686, 2.7, 2.768], "birefringence": 0.082, "reflectance_below_the_gap": 0.214, "electronic_polarisability_Å3_per_formula_unit": 32.7, "electronic_permittivity_tensor": [[7.22, 0.02, -0.01], [0.02, 7.4, -0.17], [-0.01, -0.17, 7.54]], "born_charges_e": [{"site": "Zn", "mean": 2.12, "tensor": [[2.14, 0.36, 0.04], [-0.37, 2.19, -0.04], [-0.1, 0.02, 2.02]]}, {"site": "In", "mean": 2.83, "tensor": [[2.83, -0.5, 0], [0.5, 2.88, -0.04], [0.13, 0.05, 2.78]]}, {"site": "Ga", "mean": 2.61, "tensor": [[2.44, 0.25, -0.01], [-0.26, 2.44, 0.02], [0.04, 0, 2.94]]}, {"site": "Te1", "mean": -1.61, "tensor": [[-1.67, 0.36, -0.3], [0.42, -1.52, -0.53], [-0.44, -0.59, -1.63]]}, {"site": "Te2", "mean": -1.64, "tensor": [[-1.51, -0.41, 0.28], [-0.36, -1.72, -0.32], [0.4, -0.39, -1.68]]}, {"site": "Se1", "mean": -2.15, "tensor": [[-2.04, -0.4, -0.57], [-0.38, -2.2, 0.53], [-0.5, 0.52, -2.21]]}, {"site": "Se2", "mean": -2.16, "tensor": [[-2.18, 0.36, 0.55], [0.46, -2.07, 0.37], [0.46, 0.39, -2.23]]}]}, "ground_state": {"method": "r²SCAN+rVV10", "program": "dft", "energy_above_hull_meV_per_atom": 28, "magnetic_order": "none"}, "run_times": {"this_property": ["HSE06 single point (7 atoms, 3×3×3 k-mesh): 16 s on 16 vCPUs (Intel Xeon).", "HSE06 DFPT permittivity and Born charges with their ground state (7 atoms, 3×3×3 k-mesh, 4×4×4 k-mesh for the field's response in a reduced basis, 8×8×8 k-mesh for the sum of the electric susceptibility, 2×2×2 k-mesh for the exact exchange in that response): 29 min on 32 vCPUs (Intel Xeon).", "Together these used 16 vCPU-hours."]}}